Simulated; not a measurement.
{"formula": "K2AuTaS4", "space_group": "Fddd", "property": "lattice thermal conductivity", "of": {"temperature_K": 300}, "method": {"name": "harmonic phonons by finite displacements in r²SCAN+rVV10", "program": "Our DFT code for the forces and phonopy 4.13 for the interpolation, with our own scripts for the force constants and sums", "known_error": "In our tests of r²SCAN, 11 of 136 crystals with a measured structure had an imaginary mode, and in 7 crystals whose lowest mode was at 20i to 73i cm⁻¹, VASP's lay within 9 cm⁻¹ of it."}, "notes": ["The values leave out spin–orbit coupling.", "The remaining notes are on the crystal's structure and ground state.", "The gap in r²SCAN+rVV10 is typically 20 to 30% too narrow, by our tests."], "caution": "Some of these results are doubtful; see the notes after them.", "structure": {"origin_choice": 2, "cell": {"a": 5.795, "b": 13.072, "c": 22.484}, "sites": [["K", "16g", 0.125, 0.125, 0.443], ["Au", "8a", 0.125, 0.125, 0.125], ["Ta", "8b", 0.125, 0.125, 0.625], ["S", "32h", 0.0923, 0.2699, 0.9344]], "relaxed_in": "r²SCAN+rVV10", "starting_structure": "a calculated one, made by putting other elements into a structure from the Materials Project or the Crystallography Open Database and relaxing it with the learned potential PET-OMat"}, "values": {"conductivity_W_per_m_K": null}, "ground_state": {"method": "r²SCAN+rVV10", "program": "our DFT code", "energy_above_hull_meV_per_atom": 36, "magnetic_order": "none"}, "notes_on_the_results": {"notes": ["No conductivity was calculated, since the Boltzmann equation needs every phonon to be real.", "There are imaginary modes at 2 of the 5 wavevectors that were calculated. The lowest calculated mode is 13i cm⁻¹ at Γ. It has 42% of its kinetic energy on K and 40% on S. K moves furthest. So the crystal would probably distort at 0 K, unless zero-point motion prevents it. Heat can make such a structure stable, which harmonic phonons can't show."]}, "run_times": {"this_property": ["Our DFT code, r²SCAN+rVV10 single point, 60 runs: from 18 s (16 atoms, 96 k-points) to 96 s (32 atoms, 48 k-points) on 16 vCPUs (Intel Xeon), summing to 49 min.", "Our DFT code, r²SCAN DFPT permittivity and Born charges with their ground state (16 atoms, 40 k-points, further k-points of its own for the field's response): 34 s on 16 vCPUs (Intel Xeon).", "phonopy, phonon spectrum and thermal properties from given force constants (16 atoms): 6 s on 4 vCPUs (AMD EPYC).", "phonopy, phonon density of states from given force constants (16 atoms): 2 s on 4 vCPUs (AMD EPYC).", "Together these used 13 vCPU-hours."]}}